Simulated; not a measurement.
{"formula": "Er2FeSi2", "space_group": "C2/m", "property": "plasma frequency and Fermi velocity", "method": {"name": "r²SCAN", "program": "Our DFT code and BoltzTraP2 26.3.1", "known_error": "In our tests on 28 metals, its plasma frequencies missed the measured ones by 13% in the median and were mostly too high, most of all in the magnets Fe and FeSn, at 1.7 and 2.6 times the measured."}, "notes": ["BoltzTraP2 interpolated the bands from 13400 irreducible k-points. The sums over the Fermi surface are at 300 K, without spin–orbit coupling, averaged over magnetic domains. The plasma frequency is Drude's, unscreened. All electrons are taken to have one mean free path λ, which isn't calculated. Correlations that make electrons heavier are left out.", "These are the figures of the magnetic order that is given, and can change much with that order.", "The remaining notes are on the crystal's structure and ground state.", "Er is calculated as trivalent, with its 4f electrons held in the core, so their moment and levels are left out. Its PAW file is pslibrary's, regenerated with an added f projector that was set by agreement with VASP.", "r²SCAN puts the magnetic metals Cr, Fe and Co too low in energy beside many of their compounds, so one that has been made can seem unstable, most of all where that element is among its competing phases.", "r²SCAN can give a metal moments that are too large, or that the real one lacks, and can choose the wrong order."], "caution": "The crystal's structure or ground state is in some doubt; see the notes after the results.", "values": {"plasma_frequency_eV": 1.12, "rms_fermi_velocity_1e5_m_per_s": 1.67, "resistivity_times_mean_free_path_1e-16_ohm_m2": 71.4, "lowest_plasma_frequency_eV": 1.02, "highest_plasma_frequency_eV": 1.19, "resistivity_times_mean_free_path_along_best_axis_1e-16_ohm_m2": 61.4, "resistivity_times_mean_free_path_along_worst_axis_1e-16_ohm_m2": 84.6}, "structure": {"cell": {"a": 10.373, "b": 4.137, "c": 9.915, "beta": 118.42}, "sites": [["Er", "4i", -0.0023, 0, 0.1723], ["Er", "4i", 0.1884, 0, 0.6077], ["Fe", "4i", 0.2734, 0, 0.1329], ["Si", "4i", 0.3523, 0, 0.9365], ["Si", "4i", 0.4933, 0, 0.621]], "relaxed_in": "r²SCAN", "starting_structure": "a measured one from the Crystallography Open Database"}, "ground_state": {"method": "r²SCAN", "program": "our DFT code", "energy_above_hull_meV_per_atom": 2, "magnetic_order_without_4f_moments": "antiferromagnetic"}, "notes_on_the_results": {"notes": ["The plasma frequency is 1.19 eV normal to the ab plane, 1.16 along b and 1.02 along a, with a root mean square of 1.12. On their own k-mesh, these sums have 0.33 states per eV and atom at the Fermi level.", "The resistivity times λ is 61.4 × 10⁻¹⁶ Ω m² at 5° from the normal to the ab plane, 72.0 along b and 84.6 at 5° from a, with a harmonic mean of 71.4.", "The remaining notes are on the crystal's structure and ground state.", "In its magnetic order, a distortion shifts atoms by up to 0.03 Å, which is averaged out in the structure that is given."]}, "run_times": {"this_property": ["Our DFT code, r²SCAN single point with band energies, 53 runs (20 atoms, 288 k-points, spin-polarised): from 80 s (bands at 109 k-points) to 3.5 min (bands at 516 k-points) on 16 vCPUs (AMD EPYC), summing to 2.3 h.", "BoltzTraP2, band interpolation and Boltzmann transport, 4 runs (20 atoms): from 4 s (14 bands, 109 irreducible k-points) to 27 s (18 bands, 2,210 irreducible k-points) on 4 vCPUs (AMD EPYC), summing to 44 s.", "BoltzTraP2, band interpolation and Boltzmann transport, 2 runs (20 atoms, 18 bands): 2.5 min (6,452 irreducible k-points) and 15 min (13,400 irreducible k-points) on 32 vCPUs (Intel Xeon).", "Together these used 46 vCPU-hours."]}}